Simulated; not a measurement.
{"formula": "Ti2Sn", "space_group": "P6_3/mmc", "property": "Seebeck coefficient against doping and temperature", "of": {"carriers": "electrons"}, "method": {"name": "Boltzmann equation at a constant relaxation time, on HSE06's bands with spin–orbit coupling, as our own script fitted them to its levels and r²SCAN's", "program": "The DFT code and BoltzTraP2 26.3.1", "known_error": "In our tests on five undoped semimetals at 300 K, it had the wrong sign in two, and missed the measured coefficients by 8 to 79 μV/K, while it gave another, Fe₂VAl, a false gap of about 1 eV. In our tests on 16 doped crystals with gaps under 1 eV in r²SCAN, it missed 66 measured coefficients by 20 μV/K in the median, and nine in ten by under 70."}, "notes": ["BoltzTraP2 interpolated the bands from 441 k-points that symmetry leaves distinct, and misses further points near the edges by about 5 meV.", "Each mass is that of one parabolic band with as many electrons and the same conductivity or Seebeck coefficient. Those are of the electrons alone, and count the undoped crystal's own among them.", "The values without an axis are for grains of all orientations side by side.", "While one sign of carrier conducts, the coefficient depends on how the relaxation time changes with energy, and not on its length. The second set of values has scattering in proportion to the density of states, which in doped crystals missed measurements by more, nearly always falling short, and sometimes had the wrong sign.", "Doping only moves the Fermi level in the static crystal's bands, which is crude at 10²¹ per cm³. Phonon drag and polarons are left out, and whether the crystal can be so doped or so heated isn't calculated.", "The remaining notes are on the crystal's structure and ground state.", "A real form can lie above another if it is made at high pressure or temperature. DFT can also misrank two forms, as r²SCAN puts rutile above anatase, and hcp Co above bcc."], "caution": "Some of these results are doubtful; see the notes after them.", "structure": {"cell": {"a": 4.734, "c": 5.626}, "sites": [["Ti", "2a", 0, 0, 0], ["Ti", "2c", "1/3", "2/3", 0.25], ["Sn", "2d", "1/3", "2/3", 0.75]], "relaxed_in": "r²SCAN", "starting_structure": "a measured one from the Crystallography Open Database"}, "values": {"net_doping_per_cm3": [1e+18, 1e+19, 1e+20, 1e+21], "seebeck_coefficient_microvolt_per_K": {"300 K": [14, 8, -53, -68], "600 K": [-5, -7, -25, -94], "900 K": [-6, -7, -15, -70]}, "seebeck_coefficient_with_scattering_by_density_of_states_microvolt_per_K": {"300 K": [-34, -36, -54, -31], "600 K": [-22, -23, -29, -38], "900 K": [-10, -10, -13, -24]}, "seebeck_coefficient_by_axis_microvolt_per_K": {"a": {"300 K": [20, 14, -48, -75], "600 K": [6, 4, -17, -105], "900 K": [0, -1, -10, -80]}, "c": {"300 K": [11, 5, -56, -64], "600 K": [-11, -13, -29, -87], "900 K": [-10, -11, -17, -64]}}, "conductivity_over_relaxation_time_1e18_per_ohm_m_s": {"300 K": [19, 19, 21, 84], "600 K": [46, 46, 47, 78], "900 K": [72, 72, 72, 85]}, "conductivity_over_relaxation_time_by_axis_1e18_per_ohm_m_s": {"a": {"300 K": [9.9, 9.9, 11, 43], "600 K": [25, 25, 25, 42], "900 K": [42, 42, 42, 49]}, "c": {"300 K": [39, 39, 42, 170], "600 K": [89, 89, 91, 150], "900 K": [130, 130, 130, 160]}}, "undoped_seebeck_coefficient_microvolt_per_K": {"300 K": 15, "600 K": -5, "900 K": -6}, "undoped_seebeck_coefficient_with_scattering_by_density_of_states_microvolt_per_K": {"300 K": -34, "600 K": -22, "900 K": -10}, "undoped_seebeck_coefficient_by_axis_microvolt_per_K": {"a": {"300 K": 21, "600 K": 6, "900 K": 0}, "c": {"300 K": 12, "600 K": -11, "900 K": -10}}, "undoped_conductivity_over_relaxation_time_1e18_per_ohm_m_s": {"300 K": 19, "600 K": 46, "900 K": 72}, "undoped_conductivity_over_relaxation_time_by_axis_1e18_per_ohm_m_s": {"a": {"300 K": 9.9, "600 K": 25, "900 K": 42}, "c": {"300 K": 39, "600 K": 89, "900 K": 130}}, "undoped_carriers_of_each_sign_per_cm3": {"300 K": 9.7e+19, "600 K": 3e+20, "900 K": 6.2e+20}, "fermi_level_above_the_conduction_band_bottom_eV": {"300 K": [0.02, 0.02, 0.04, 0.15], "600 K": [0.03, 0.03, 0.04, 0.12], "900 K": [0.03, 0.03, 0.04, 0.1]}, "conductivity_mass_in_electron_masses": {"300 K": [0.27, 0.27, 0.28, 0.34], "600 K": [0.34, 0.35, 0.35, 0.4], "900 K": [0.47, 0.47, 0.47, 0.52]}, "seebeck_mass_in_electron_masses": {"300 K": [2.1, 2.1, 2.2, 2.4], "600 K": [2.3, 2.3, 2.3, 2.3], "900 K": [2.4, 2.4, 2.4, 2.4]}, "highest_power_factor_over_relaxation_time_1e10_W_per_m_K2_s": {"300 K": 45, "600 K": 69, "900 K": 42}, "doping_at_that_power_factor_per_cm3": {"300 K": 6e+20, "600 K": 1e+21, "900 K": 1e+21}, "seebeck_coefficient_at_that_power_factor_microvolt_per_K": {"300 K": -90, "600 K": -94, "900 K": -70}, "with_a_coefficient_of_at_least_100_microvolt_per_K": {"highest_power_factor_over_relaxation_time_1e10_W_per_m_K2_s": {"300 K": 41}, "doping_at_that_power_factor_per_cm3": {"300 K": 4e+20}, "seebeck_coefficient_at_that_power_factor_microvolt_per_K": {"300 K": -100}}, "gap_of_these_bands_eV": 0.0}, "ground_state": {"method": "r²SCAN", "program": "dft", "energy_above_hull_meV_per_atom": 14, "magnetic_order": "none"}, "notes_on_the_results": {"notes": ["The bands are r²SCAN's, corrected by a fit to HSE06's own levels at 72 k-points. Near the edges the fit misses a point that is left out of it by about 22 meV, on average.", "The bands have next to no gap or overlap, against an overlap of 0.07 eV in r²SCAN with spin–orbit coupling. A narrow gap or an overlap can change much with the method, and these results with it.", "Within 0.3 eV of their bottom, the conduction bands have minima at a point near k = (0.47, 0.06, 0.19) (12 valleys), at a point near k = (0.21, 0.2, 0.22) (12 valleys, 0.09 eV higher), at a point near k = (0.5, 0, 0.22) (6 valleys, 0.13 eV higher), at H (2 valleys, 0.26 eV higher) and further off at other points. Here k is in the reciprocal axes of the conventional cell. Near the valence band's top the fit misses one of HSE06's own levels by 44 meV. Near the conduction band's bottom the fit misses one of HSE06's own levels by 41 meV, so a valley there may be only the fit's, and the electrons' masses and coefficients may be well off. Valleys with a barrier of under 15 meV between them count as one.", "If the real crystal has a gap, even HSE06 may leave it too narrow or closed, since the structure was relaxed without one, which can move the bonds that set it.", "The undoped crystal's own electrons and holes change the coefficient by 10 μV/K or more up to 10²⁰ per cm³ at 300 K, up to 10²¹ at 600 K and up to 10²¹ at 900 K, and the second set's often at heavier doping and lower temperature too. Those values, of which some even have their sign reversed, hang on the gap, and on giving electrons and holes the same relaxation time.", "The undoped values hang on the gap, and the coefficient above all on the assumption that electrons and holes have the same relaxation time. At 300 K the two sets disagree even in its sign, so the bands alone don't settle it.", "The highest power factor is sought among the dopings of 10¹⁷ to 10²¹ per cm³ that give the coefficient the carriers' own sign, and leave the Fermi level within 0.5 eV of the gap. At 600 and 900 K it is still rising at one of those limits. At 300, 600 and 900 K its coefficient is under 100 μV/K in size, so the carriers' own conduction of heat would leave a poor thermoelectric.", "The remaining notes are on the crystal's structure and ground state.", "The crystal lies 14 meV per atom above another structure of this formula, one from Alexandria in space group Pnma."]}, "run_times": {"this_property": ["r²SCAN+SOC single point with band energies, 10 runs (6 atoms, 648 k-points): from 11 s (bands at 12 k-points) to 34 s (bands at 40 k-points) on 16 vCPUs (AMD EPYC), summing to 4.0 min.", "Gaussian-process model of a hybrid's correction to the bands, 5 runs: 2 to 5 s each on 4 vCPUs (AMD EPYC), summing to 15 s.", "HSE06+SOC single point with band energies, 4 runs (6 atoms, 4×4×4 k-mesh, light settings): from 3.0 min (bands at 14 k-points) to 4.9 min (bands at 18 k-points) on 16 vCPUs (AMD EPYC), summing to 15 min.", "BoltzTraP2, band interpolation and Boltzmann transport (6 atoms, 8 bands, 441 irreducible k-points): 37 s on 4 vCPUs (AMD EPYC).", "BoltzTraP2, band interpolation and search for valleys (6 atoms, 8 bands, 441 irreducible k-points): 24 s on 4 vCPUs (AMD EPYC).", "Together these used 5.1 vCPU-hours."]}}